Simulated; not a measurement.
{"formula": "RbTlUCl6", "space_group": "P-31c", "property": "band gap", "method": {"name": "HSE06, without phonons or spin–orbit coupling", "program": "dft", "known_error": "We have no test on such magnets, and in our tests on four magnetic dioxides of actinides HSE06 missed the measured gap by 0.3 eV on average."}, "notes": ["Spin–orbit coupling, which is left out, may narrow this gap.", "In our tests on 202 insulators with thallium, it took 0.15 eV off the gap in the median, and up to 1.0.", "Coordinates of k are in the reciprocal axes of the conventional cell.", "The remaining notes are on the crystal's structure and ground state.", "The ground state's moments on uranium are the spins alone, without the orbital moments that spin–orbit coupling brings. The real moments on uranium, and their order, may be quite different, or they may vanish.", "r²SCAN+U can choose the wrong magnetic order, or give one to a crystal that really has none."], "caution": "Some of these results are doubtful; see the notes after them.", "values": {"band_gap_eV": 3.23, "gap_type": "direct", "valence_top_at": "Γ", "conduction_bottom_at": "Γ", "least_direct_gap_eV": 3.23, "band_gap_with_spin_orbit_eV": null, "sizes_of_the_largest_moments_within_atomic_spheres_μB": {"U": 1.88}}, "structure": {"cell": {"a": 7.814, "c": 12.682}, "sites": [["Rb", "2b", 0, 0, 0], ["Tl", "2c", "1/3", "2/3", 0.25], ["U", "2d", "2/3", "1/3", 0.25], ["Cl", "12i", 0.054, 0.3928, 0.6304]], "relaxed_in": "r²SCAN+U (U = 1 eV on uranium)", "starting_structure": "a calculated one from the Alexandria database"}, "ground_state": {"method": "r²SCAN+U", "program": "dft", "energy_above_hull_meV_per_atom": 19, "band_gap_eV": 1.86, "band_gap_with_spin_orbit_eV": 1.54, "magnetic_order": "ferromagnetic", "kind_of_order_is_decided_in_this_method": false}, "notes_on_the_results": {"notes": ["Both edges belong to the majority spin.", "The conduction bands are as low at a point near k = (0.33, 0.33, 0.03), to within 0.01 eV.", "HSE06's state is the lower of two that were found with the d or f orbitals filled differently, by 94 meV per atom.", "HSE06 with spin–orbit coupling isn't set up here for magnets. The change that the coupling makes in r²SCAN+U would leave a gap of 2.91 eV, but what it does to this partly filled shell there needn't hold in HSE06.", "The remaining notes are on the crystal's structure and ground state.", "The magnetic order is undecided, since the lowest states are too close to rank with confidence. The spins lie 7.8 Å or more apart and hardly couple, so they would be paramagnetic at all but the lowest temperatures."]}, "run_times": {"this_property": ["HSE06 single point with band energies (18 atoms, 12 k-points, bands at 3 k-points, spin-polarised): 8.0 min on 16 vCPUs (Intel Xeon).", "HSE06 single point with band energies (18 atoms, 12 k-points, bands at 3 k-points, spin-polarised): 3.5 min on 32 vCPUs (Intel Xeon).", "PBEsol+U single point, 2 runs (18 atoms, 2×2×2 k-mesh, spin-polarised): 24 to 27 s each on 4 vCPUs (Intel Xeon).", "PBEsol+U search for the lowest filling of the orbitals (18 atoms, 2×2×2 k-mesh, spin-polarised, light settings): 1.8 min on 4 vCPUs (Intel Xeon).", "Together these used 4.2 vCPU-hours."]}}